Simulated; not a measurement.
{"formula": "Nd5Ga3", "space_group": "I4/mcm", "property": "orbital make-up of the electronic states", "method": {"name": "r²SCAN, with Löwdin's projections of the states", "program": "our DFT code", "known_error": "In our tests on 61 crystals, our DFT code and VASP agreed within 0.05 eV on a centre and 1 point on a share nine times in ten, but another choice of orbitals often changes a share by 10 to 60% of itself, and typically moves a centre by 0.1 eV, or by 0.3 for an early metal's d and 0.7 for a metal's p."}, "notes": ["Our DFT code projects the states on free atoms' orbitals, made orthogonal by Löwdin's method, and our own script averages over energy, so counts and shares are approximate.", "A shell's centre is the mean energy of the middle 80% of its filled states, over all its element's atoms, and its marks are the means around their 10% and 90% points. Its count includes its share of the bonds, so a formally empty shell has one too.", "Energies are from the Fermi level, and states are counted down to −17 eV. A shell may have gaps between its marks, so its centre is a mean and needn't be a level. Weight in a distant band can pull a mark far out, and the centre too.", "Densities of states are of both spins, and are converged to about 5%, except beside narrow peaks and in dips. Those at the Fermi level are averaged over about 0.1 eV, so beside a steep edge they take in its tail.", "The rest of the states lies in shells that aren't named, such as most elements' outer s, or in no orbital, as between the atoms. Most metals' empty p shells aren't projected on, so their neighbours' counts and shares take in part of that weight.", "The d shell of Nd is wide enough to take in part of the neighbours' states, so its weight in the filled states and at the Fermi level can be too high.", "The remaining notes are on the crystal's structure and ground state.", "Nd is calculated as trivalent, with its 4f electrons held in the core, so their moment and levels are left out. Its PAW file is pslibrary's, regenerated with an added f projector that was set by agreement with VASP."], "caution": "The crystal's structure or ground state is in some doubt; see the notes after the results.", "structure": {"cell": {"a": 7.877, "c": 14.591}, "sites": [["Nd", "4c", 0, 0, 0], ["Nd", "16l", 0.1747, 0.6747, 0.1486], ["Ga", "4a", 0, 0, 0.25], ["Ga", "8h", 0.3839, 0.8839, 0]], "relaxed_in": "r²SCAN", "starting_structure": "a calculated one from the Materials Project"}, "values": {"filled_shells": {"Nd 5d": {"electrons_per_atom": 2.1, "centre_eV": -1.37, "lower_mark_eV": -4.6, "upper_mark_eV": -0.3}, "Ga 4s": {"electrons_per_atom": 1.2, "centre_eV": -6.0, "lower_mark_eV": -7.2, "upper_mark_eV": -4.2}, "Ga 4p": {"electrons_per_atom": 2.3, "centre_eV": -1.44, "lower_mark_eV": -3.3, "upper_mark_eV": -0.5}}, "states_at_the_fermi_level_per_eV_per_atom": 0.99, "mean_states_per_eV_per_atom_in_ranges_from_the_fermi_level": {"−1.5 to 0 eV": 0.97, "−0.3 to 0 eV": 0.6, "0 to 0.3 eV": 1.37, "0 to 1.5 eV": 0.98}, "shares_at_the_fermi_level_percent": {"Nd 5d": 76, "Ga 4p": 16, "Ga 4s": 1, "the rest": 7}, "states_at_the_fermi_level_per_eV_per_atom_of_its_element": {"Nd 5d": 1.2, "Ga 4s": 0.028, "Ga 4p": 0.43}}, "ground_state": {"method": "r²SCAN", "program": "our DFT code", "energy_above_hull_meV_per_atom": 14, "magnetic_order_without_4f_moments": "ferromagnetic", "kind_of_order_is_decided_in_this_method": false}, "notes_on_the_results": {"notes": ["Within 1.5 eV of the Fermi level the density of states, per eV and atom and averaged over about 0.1 eV, is highest (1.59) at −0.85 eV. It stays above half of that from −1.38 to −0.38 eV. Within 1.5 eV of the Fermi level it is lowest (0.31) at the upper end of that range.", "The remaining notes are on the crystal's structure and ground state.", "The crystal lies 14 meV per atom above another structure of this formula, one built by analogy with a form of Pr₅Ga₃, in space group P4/ncc.", "The magnetic order is undecided, since the lowest states are too close to rank with confidence. DFT often gives a metal weak moments, outside its 4f shells, that the real one lacks, so this one's may not be real."]}, "run_times": {"this_property": ["Our DFT code, r²SCAN single point with density of states, 4 runs (16 atoms, 10×10×10 k-mesh for the density of states, spin-polarised): from 2.0 min (5×5×5 k-mesh) to 4.1 min (8×8×8 k-mesh) on 16 vCPUs (AMD EPYC), summing to 12 min."]}}